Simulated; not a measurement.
{"formula": "LuNiAl2", "space_group": "Cmcm", "property": "orbital make-up of the electronic states", "method": {"name": "r²SCAN, with Löwdin's projections of the states", "program": "our DFT code", "known_error": "In our tests on 61 crystals, our DFT code and VASP agreed within 0.05 eV on a centre and 1 point on a share nine times in ten, but another choice of orbitals often changes a share by 10 to 60% of itself, and typically moves a centre by 0.1 eV, or by 0.3 for an early metal's d and 0.7 for a metal's p."}, "notes": ["Our DFT code projects the states on free atoms' orbitals, made orthogonal by Löwdin's method, and our own script averages over energy, so counts and shares are approximate.", "A shell's centre is the mean energy of the middle 80% of its filled states, over all its element's atoms, and its marks are the means around their 10% and 90% points. Its count includes its share of the bonds, so a formally empty shell has one too.", "Energies are from the Fermi level, and states are counted down to −12 eV, or −17 for Lu 5d and Al 3p. A shell may have gaps between its marks, so its centre is a mean and needn't be a level. Weight in a distant band can pull a mark far out, and the centre too.", "Densities of states are of both spins, and are converged to about 5%, except beside narrow peaks and in dips. Those at the Fermi level are averaged over about 0.1 eV, so beside a steep edge they take in its tail.", "The rest of the states lies in shells that aren't named, such as most elements' outer s, or in no orbital, as between the atoms. Most metals' empty p shells aren't projected on, so their neighbours' counts and shares take in part of that weight.", "The d shell of Lu is wide enough to take in part of the neighbours' states, so its weight in the filled states and at the Fermi level can be too high.", "r²SCAN puts Lu's filled 4f levels too high, so their centre is too shallow.", "These states are calculated without spin–orbit coupling, which would split Lu 4f."], "values": {"filled_shells": {"Lu 5d": {"electrons_per_atom": 2.3, "centre_eV": -2.49, "lower_mark_eV": -6.1, "upper_mark_eV": -0.3}, "Lu 4f": {"electrons_per_atom": 14.0, "centre_eV": -4.67, "lower_mark_eV": -4.7, "upper_mark_eV": -4.6}, "Ni 3d": {"electrons_per_atom": 8.9, "centre_eV": -2.23, "lower_mark_eV": -3.3, "upper_mark_eV": -1.2}, "Al 3p": {"electrons_per_atom": 2.3, "centre_eV": -3.05, "lower_mark_eV": -6.7, "upper_mark_eV": -0.6}}, "states_at_the_fermi_level_per_eV_per_atom": 0.37, "mean_states_per_eV_per_atom_in_ranges_from_the_fermi_level": {"−1.5 to 0 eV": 0.64, "−0.3 to 0 eV": 0.49, "0 to 0.3 eV": 0.28, "0 to 1.5 eV": 0.41}, "shares_at_the_fermi_level_percent": {"Lu 5d": 38, "Al 3p": 33, "Ni 3d": 17, "the rest": 11}, "states_at_the_fermi_level_per_eV_per_atom_of_its_element": {"Lu 5d": 0.57, "Lu 4f": 0.002, "Ni 3d": 0.25, "Al 3p": 0.25}}, "structure": {"cell": {"a": 4.014, "b": 9.84, "c": 6.779}, "sites": [["Lu", "4c", 0, 0.0634, 0.25], ["Ni", "4c", 0, 0.786, 0.25], ["Al", "8f", 0, 0.3467, 0.0536]], "relaxed_in": "r²SCAN", "starting_structure": "a calculated one from the Materials Project"}, "ground_state": {"method": "r²SCAN", "program": "our DFT code", "energy_above_hull_meV_per_atom": 0, "magnetic_order": "none"}, "notes_on_the_results": {"notes": ["Within 1.5 eV of the Fermi level the density of states, per eV and atom and averaged over about 0.1 eV, is highest (0.96) at +1.35 eV. Within 1.5 eV of the Fermi level it is lowest (0.23) at +0.40 eV."]}, "run_times": {"this_property": ["Our DFT code, r²SCAN single point with density of states (8 atoms, 600 k-points, 3,240-point k-mesh for the density of states): 29 s on 16 vCPUs (AMD EPYC)."]}}